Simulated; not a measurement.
{"formula": "Y2Ir2In3", "space_group": "C2/m", "property": "optical response and colour of a metal", "method": {"name": "r²SCAN", "program": "dft", "known_error": "In our tests on 21 metals, its reflectance near 633 nm missed the measured one by 4 percentage points in the median, but by 19 to 28 in copper, TiN and AuAl₂, and in an earlier test by 38 in VN."}, "notes": ["The spectrum is that of independent particles, without local fields or spin–orbit coupling. The free electrons' damping isn't calculated, but taken as 0.1 eV. The transitions between bands are smeared by 0.1 eV, and their lifetimes, which would smooth peaks and dips, are left out.", "A reflectance is a flat surface's at normal incidence, and the colour is that of its mirror reflection in daylight. They and ε are means over polarisations. The film is free-standing and has that mean ε, and the sunlight is AM1.5G. The sphere is far smaller than the wavelength, and a value for a range is a mean over photon energy. The dip is the lowest clear local minimum from 390 to 750 nm, and its place is only rough.", "The lowest plasmon is taken as the first energy at which ε₁ rises through zero with an ε₂ under 2, or under 5 if that zero is sharp. The strongest peak of energy loss can lie far higher. Over 8 eV ε₁ often grazes zero, so the plasmon can be many eV wide, and another zero could have counted. Its energy hasn't been tested against measurement."], "values": {"unscreened_plasma_energy_of_free_electrons_eV": 3.86, "least_unscreened_plasma_energy_over_polarisations_eV": 3.37, "polarisation_of_plasmon_and_onset": "in the direction in which the crystal conducts best", "lowest_plasmon_eV": 12.81, "interband_onset_eV": null, "reflectance_percent": {"450 nm": 46, "550 nm": 44, "633 nm": 46, "650 nm": 47}, "permittivity_at_633_nm": {"ε1": 1.9, "ε2": 14}, "dip_in_reflectance": {"wavelength_nm": 540, "reflectance_percent": 44}, "interband_ε2": {"0.5 eV": 37, "0.75 eV": 33, "1 eV": 33, "1.25 eV": 30, "1.5 eV": 17, "2 eV": 13, "3 eV": 15, "5 eV": 8.3}, "colour_CIELAB": {"L*": 72, "a*": 2, "b*": -2, "C*": 3}, "sunlight_absorbed_by_an_opaque_piece_percent": 46, "daylight_through_a_10_nm_film_percent": 31, "width_of_hyperbolic_range_eV": 0.0, "absorption_of_a_small_sphere_in_water_um2_per_um3": {"400 to 700 nm": 15, "700 to 1350 nm": 6.4}, "mean_interband_ε2_from_800_to_2500_nm": 30}, "structure": {"cell": {"a": 10.176, "b": 4.368, "c": 7.359, "beta": 111.79}, "sites": [["Y", "4i", 0.3483, 0, 0.2072], ["Ir", "4i", 0.3553, 0, 0.8061], ["In", "2a", 0, 0, 0], ["In", "4i", 0.1319, 0, 0.4492]], "relaxed_in": "r²SCAN", "starting_structure": "a calculated one from the Alexandria database"}, "ground_state": {"method": "r²SCAN", "program": "dft", "energy_above_hull_meV_per_atom": 17, "magnetic_order": "none"}, "notes_on_the_results": {"notes": ["The free electrons' plasma energy is 3.86 eV (4.1 along b, 4.1 at 3° from c and 3.4 nearly perpendicular to the bc plane). The plasmon is given for light polarised in the direction in which the crystal conducts best. That polarisation's ε₁ first rises through zero at 2.19 eV, but with an ε₂ of 12 that is too damped to count as a plasmon. The lowest zero that is sharp, or has little loss, is the plasmon at 12.81 eV.", "For light polarised in the direction in which the crystal conducts best, the ε₂ of the transitions between bands is already over 1 at 0.3 eV, the lowest energy that is looked at, so no onset is given. A clear window, in which it stays under 1 just above the plasmon, is looked for only where the plasmon lies under 5 eV.", "At 633 nm, by axis, ε is −1.7 + 13i along b, −0.15 + 11i at 32° from c and 7.4 + 16i at 54° from a. Depending on the polarisation, the reflectance runs from 45 to 50%, a contrast of 5 points.", "The absorption of a small sphere of it in water has no strong, clear peak between 0.5 and 5 eV, but rises to 57 μm² per μm³ by 5 eV. The sphere's plasmon needs ε₁ near −3.5 and a small ε₂.", "From 2.62 eV to 4.30 eV, ε₁ is negative for one polarisation and positive for another, and that is the widest of several such stretches. But to count as hyperbolic it has to be larger in size than ε₂ in both, and no such range is 0.05 eV wide. Within that stretch it comes nearest at 3.10 eV, where ε is −2.7 + 15i at 53° from a and 2.6 + 14i at 31° from c."]}, "run_times": {"this_property": ["r²SCAN single point with independent-particle optics (7 atoms, 400 k-points, 200-point k-mesh for the optics, 113 bands, k·p interpolation between the k-points): 83 s on 4 vCPUs (AMD EPYC)."]}}